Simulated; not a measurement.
{"formula": "Dy2Fe2Si2C", "space_group": "C2/m", "property": "orbital make-up of the electronic states", "method": {"name": "r²SCAN, with Löwdin's projections of the states", "program": "our DFT code", "known_error": "In our tests on 61 crystals, our DFT code and VASP agreed within 0.05 eV on a centre and 1 point on a share nine times in ten, but another choice of orbitals often changes a share by 10 to 60% of itself, and typically moves a centre by 0.1 eV, or by 0.3 for an early metal's d and 0.7 for a metal's p."}, "notes": ["Our DFT code projects the states on free atoms' orbitals, made orthogonal by Löwdin's method, and our own script averages over energy, so counts and shares are approximate.", "A shell's centre is the mean energy of the middle 80% of its filled states, over all its element's atoms, and its marks are the means around their 10% and 90% points. Its count includes its share of the bonds, so a formally empty shell has one too.", "Energies are from the Fermi level, and states are counted down to −12 eV, or −17 for Dy 5d, Si 3p and C 2p. A shell may have gaps between its marks, so its centre is a mean and needn't be a level. Weight in a distant band can pull a mark far out, and the centre too.", "Densities of states are of both spins, and are converged to about 5%, except beside narrow peaks and in dips. Those at the Fermi level are averaged over about 0.1 eV, so beside a steep edge they take in its tail.", "The rest of the states lies in shells that aren't named, such as most elements' outer s, or in no orbital, as between the atoms. Most metals' empty p shells aren't projected on, so their neighbours' counts and shares take in part of that weight.", "The d shell of Dy is wide enough to take in part of the neighbours' states, so its weight in the filled states and at the Fermi level can be too high.", "The remaining notes are on the crystal's structure and ground state.", "Dy is calculated as trivalent, with its 4f electrons held in the core, so their moment and levels are left out. Its PAW file is pslibrary's, regenerated with an added f projector that was set by agreement with VASP.", "r²SCAN can give a metal moments that are too large, or that the real one lacks, and can choose the wrong order."], "caution": "The crystal's structure or ground state is in some doubt; see the notes after the results.", "values": {"filled_shells": {"Dy 5d": {"electrons_per_atom": 2.2, "centre_eV": null, "lower_mark_eV": null, "upper_mark_eV": -0.5}, "Fe 3d": {"electrons_per_atom": 6.9, "centre_eV": -2.38, "lower_mark_eV": -4.5, "upper_mark_eV": -0.7}, "Si 3p": {"electrons_per_atom": 3.0, "centre_eV": -3.15, "lower_mark_eV": -5.6, "upper_mark_eV": -1.2}, "C 2p": {"electrons_per_atom": 3.2, "centre_eV": -3.76, "lower_mark_eV": -5.0, "upper_mark_eV": -1.6}}, "states_at_the_fermi_level_per_eV_per_atom": 0.34, "mean_states_per_eV_per_atom_in_ranges_from_the_fermi_level": {"−1.5 to 0 eV": 0.7, "−0.3 to 0 eV": 0.41, "0 to 0.3 eV": 0.35, "0 to 1.5 eV": 0.49}, "shares_at_the_fermi_level_percent": {"Fe 3d": 47, "Dy 5d": 28, "Si 3p": 12, "C 2p": 4, "the rest": 9}, "states_at_the_fermi_level_per_eV_per_atom_of_its_element": {"Dy 5d": 0.33, "Fe 3d": 0.56, "Si 3p": 0.14, "C 2p": 0.084}}, "structure": {"cell": {"a": 10.674, "b": 3.93, "c": 6.788, "beta": 130.13}, "sites": [["Dy", "4i", 0.4415, 0, 0.7076], ["Fe", "4i", 0.2011, 0, 0.098], ["Si", "4i", 0.1589, 0, 0.7132], ["C", "2a", 0, 0, 0]], "relaxed_in": "r²SCAN", "starting_structure": "a calculated one from the Materials Project"}, "ground_state": {"method": "r²SCAN", "program": "our DFT code", "energy_above_hull_meV_per_atom": 0, "magnetic_order_without_4f_moments": "antiferromagnetic"}, "notes_on_the_results": {"notes": ["Part of Dy 5d lies far down, among the s bands, which pull its lower mark down to −8.5 eV, and can pull its centre too, which comes out at −2.95 eV, so neither is given as a value.", "Within 1.5 eV of the Fermi level the density of states, per eV and atom and averaged over about 0.1 eV, is highest (1.00) at −1.20 eV. Within 1.5 eV of the Fermi level it is lowest (0.31) at +0.05 eV.", "The remaining notes are on the crystal's structure and ground state.", "In its magnetic order, a distortion shifts atoms by up to 0.02 Å, which is averaged out in the structure that is given."]}, "run_times": {"this_property": ["Our DFT code, r²SCAN single point with density of states (14 atoms, 245 k-points, 1,690-point k-mesh for the density of states, spin-polarised): 2.3 min on 16 vCPUs (AMD EPYC)."]}}